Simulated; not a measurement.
{"formula": "Y3Pd2Sn4", "space_group": "C2/m", "property": "relaxed structure and formation energy", "method": {"name": "r²SCAN", "program": "dft", "known_error": "On alloys and other crystals with few anions or none in our tests, it missed measured formation enthalpies by 0.05 eV per atom and volumes by 1.5% on average. Its competing phases and elements may have used any of our builds. Put on one zero, their energies agreed within 0.13 meV per atom in nine of ten, but about one magnetic run in fifty ended in another state."}, "notes": ["The values with spin–orbit coupling rest on a further run, with no atom moved. All the others leave it out.", "The hull is built from a list of measured and predicted phases of these elements, in the same method. Most of those were relaxed by a learned potential and then loosely by DFT, which in a few left the potential's cell as it was.", "In our tests the cohesive energies of 22 transition metals missed by 0.4 eV per atom on average, and a compound carries its elements' errors in proportion.", "The states at the Fermi level are averaged over about 0.1 eV.", "A label such as Y1 counts that element's sites, in the structure's order.", "The formation energy is relative to hcp Y (ferromagnetic in r²SCAN, unlike the real metal; the moments lower that metal by about 40 meV per Y atom), fcc Pd (ferromagnetic in r²SCAN, unlike the real metal; the moments lower that metal by about 10 meV per Pd atom) and grey Sn.", "Our list of phases has no other structure of this formula, so none was compared.", "r²SCAN puts grey tin, the reference for Sn, about 0.1 eV per atom too far below white tin, the metal (against the real difference in Mehl et al., arXiv:2010.07168). So a metal's formation energy can be about 0.1 eV too high for each Sn atom, as our fit to measured intermetallics also finds, with a wide scatter. That changes its energy above the hull only where elemental Sn is a competing phase."], "caution": "Some of these results are doubtful; see the notes after them.", "structure": {"cell": {"a": 11.275, "b": 4.735, "c": 8.702, "beta": 111.74}, "sites": [["Y", "2a", 0, 0, 0], ["Y", "4i", 0.328, 0, 0.3466], ["Pd", "4i", 0.4485, 0, 0.7628], ["Sn", "4i", 0.0663, 0, 0.3917], ["Sn", "4i", 0.3087, 0, 0.96]], "relaxed_in": "r²SCAN", "before_relaxation": {"source": "a guess, made by putting other elements into a known structure and scaling its cell", "space_group": "C2/m", "cell": {"a": 11.678, "b": 4.39, "c": 8.683, "beta": 99.72}, "sites": [["Y", "2a", 0, 0, 0], ["Y", "4i", 0.3344, 0, 0.3393], ["Pd", "4i", 0.3959, 0, 0.7233], ["Sn", "4i", 0.0557, 0, 0.385], ["Sn", "4i", 0.2712, 0, 0.9281]]}}, "values": {"formation_energy_eV_per_atom": -0.798, "energy_above_hull_meV_per_atom": 75, "cohesive_energy_eV_per_atom": 4.53, "band_gap_eV": 0.0, "states_at_fermi_level_per_eV_per_atom": 0.57, "unenhanced_sommerfeld_coefficient_mJ_per_K2_per_mol_of_atoms": 1.35, "density_g_per_cm3": 7.34, "volume_Å3_per_atom": 23.97, "magnetic_order": "none", "formation_energy_with_spin_orbit_eV_per_atom": -0.797, "band_gap_with_spin_orbit_eV": 0.0, "states_at_fermi_level_with_spin_orbit_per_eV_per_atom": 0.57, "dimensions_of_bonding": 3, "is_polar": false, "nearest_neighbours_Å": {"Pd–Sn": 2.7, "Y–Pd": 3.0}, "neighbours": {"Y1": "4 Pd at 3.05 Å, 8 Sn (4 at 3.13, 2 at 3.21 and 2 at 3.62 Å) and 2 Y at 3.81 Å", "Y2": "4 Pd (1 at 3.00, 1 at 3.36 and 2 at 3.75 Å), 8 Sn at 3.12 to 3.49 Å and 2 Y at 3.81 Å", "Pd": "4 Sn (2 at 2.70, 1 at 2.73 and 1 at 2.90 Å) and 6 Y at 3.00 to 3.75 Å", "Sn1": "2 Pd at 2.70 Å, 1 Sn at 2.81 Å and 6 Y at 3.12 to 3.49 Å", "Sn2": "2 Pd at 2.73 and 2.90 Å, 2 Sn at 2.92 Å and 6 Y at 3.13 to 3.62 Å"}, "shortest_distances_of_other_pairs_Å": {"Pd–Pd": 3.85}, "lowest_mixture_of_other_formulas": [{"formula": "YPdSn", "space_group": "Pnma", "share_of_atoms": 0.667, "formation_energy_eV_per_atom": -0.989, "structure_is_from": "the Materials Project"}, {"formula": "YSn2", "space_group": "Cmcm", "share_of_atoms": 0.333, "formation_energy_eV_per_atom": -0.639, "structure_is_from": "the Materials Project"}], "energy_above_that_mixture_meV_per_atom": 75}, "notes_on_the_results": {"notes": ["DFT reaches this structure both by itself and after a learned potential has taken the relaxation's first steps. No distortion of lower symmetry was looked for, except any that an order of spins or orbitals brings, so the crystal may be unstable against one.", "The crystal's relaxation moved far from the starting structure.", "No lower state came from starting with parallel or opposed spins."]}, "run_times": {"relaxation_and_ground_state": ["The learned potential PET-MAD, first guess at the structure, which DFT may not use (9 atoms): 49 s on 4 vCPUs (AMD EPYC).", "r²SCAN single point, 4 runs (9 atoms): from 16 s (180 k-points, light settings) to 22 s (50 k-points, spin-polarised) on 4 vCPUs (Intel Xeon), summing to 78 s.", "r²SCAN single point, 9 runs: from 7 s (9 atoms, 480 k-points) to 24 s (18 atoms, 96 k-points, spin-polarised, light settings) on 16 vCPUs, summing to 2.2 min.", "r²SCAN relaxation, 4 runs (9 atoms): from 5 s (72 k-points, 2 steps) to 22 s (192 k-points, 6 steps) on 16 vCPUs, summing to 58 s.", "r²SCAN single point with band energies (9 atoms, 240 k-points, bands at 264 k-points): 13 s on 16 vCPUs (AMD EPYC).", "r²SCAN single point with density of states (9 atoms, 108 k-points, 864-point k-mesh for the density of states): 9 s on 16 vCPUs (AMD EPYC).", "r²SCAN+SOC single point with density of states (9 atoms, 108 k-points, 864-point k-mesh for the density of states): 45 s on 16 vCPUs (AMD EPYC).", "Together these used 76 vCPU-minutes."]}}